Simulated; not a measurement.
{"formula": "Fe2IrSi", "space_group": "Immm", "property": "Bader charges", "method": {"name": "r²SCAN, with Bader's analysis of the density", "program": "our DFT code", "known_error": "In our tests on over 100 crystals, our DFT code's and VASP's mean charges of an element differed by 0.01 e in the median, and by about 0.3 e at most, in perchlorates, where our DFT code's match a calculation with all the electrons."}, "notes": ["A Bader charge is not an oxidation state: in a salt it's usually smaller, and in an alloy it also counts how the atoms share the space.", "Our own script averages the atoms' charges, and gives any maximum of the density on a bond between two like atoms of a non-metal or metalloid to those atoms.", "Electrons between the atoms, as in an electride, count as an atom's unless the density has a maximum there.", "The values leave out spin–orbit coupling.", "The remaining notes are on the crystal's structure and ground state.", "r²SCAN puts the magnetic metals Cr, Fe and Co too low in energy beside many of their compounds, so one that has been made can seem unstable, most of all where that element is among its competing phases.", "r²SCAN can give a metal moments that are too large, or that the real one lacks, and can choose the wrong order."], "values": {"mean_charges_e": {"Fe": 0.33, "Ir": -1.33, "Si": 0.66}, "mean_basin_volumes_Å3": {"Fe": 10.5, "Ir": 18.1, "Si": 10.3}}, "structure": {"cell": {"a": 2.833, "b": 4.064, "c": 8.579}, "sites": [["Fe", "4i", 0, 0, 0.2595], ["Ir", "2b", 0, 0.5, 0.5], ["Si", "2d", 0.5, 0, 0.5]], "relaxed_in": "r²SCAN", "starting_structure": "a calculated one from the Alexandria database"}, "ground_state": {"method": "r²SCAN", "program": "our DFT code", "energy_above_hull_meV_per_atom": 94, "magnetic_order": "ferromagnetic"}, "notes_on_the_results": {"notes": ["The remaining notes are on the crystal's structure and ground state.", "The crystal lies 94 meV per atom above another structure of this formula, one from our own calculations in space group P4/nmm."]}, "run_times": {"this_property": ["Our DFT code, r²SCAN single point with Bader charges (4 atoms, 4,320 k-points, spin-polarised): 31 s on 16 vCPUs (Intel Xeon)."]}}